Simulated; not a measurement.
{"formula": "CdZnF5", "space_group": "C2/c", "property": "relaxed structure and formation energy", "method": {"name": "r²SCAN", "program": "dft", "known_error": "On oxides and halides in our tests, it missed measured formation enthalpies by 0.07 eV per atom and volumes by 1% on average. Its competing phases and elements may have used any of our builds. Put on one zero, their energies agreed within 0.13 meV per atom in nine of ten, but about one magnetic run in fifty ended in another state."}, "notes": ["A learned potential took the relaxation's first steps, and DFT finished it. No distortion of lower symmetry was looked for, except any that an order of spins or orbitals brings, so the crystal may be unstable against one.", "The hull is built from a list of measured and predicted phases of these elements, in the same method. Most of those were relaxed by a learned potential and then loosely by DFT, which in a few left the potential's cell as it was.", "The states at the Fermi level are averaged over about 0.1 eV.", "A label such as F1 counts that element's sites, in the structure's order.", "The formation energy is relative to hcp Cd, hcp Zn and F₂ molecules.", "Our list of phases has no other structure of this formula, so none was compared.", "Without a U, r²SCAN can turn an insulating oxide or halide with moments into a metal.", "r²SCAN can give a metal moments that are too large, or that the real one lacks, and can choose the wrong order."], "structure": {"cell": {"a": 8.823, "b": 6.365, "c": 7.565, "beta": 115.55}, "sites": [["Cd", "4e", 0, 0.4524, 0.25], ["Zn", "4a", 0, 0, 0], ["F", "4e", 0, 0.0894, 0.25], ["F", "8f", 0.0172, 0.3012, 0.9691], ["F", "8f", 0.2344, 0.0297, 0.6238]], "relaxed_in": "r²SCAN", "before_relaxation": {"source": "a calculated one from the Alexandria database", "space_group": "C2/c", "cell": {"a": 8.949, "b": 6.508, "c": 7.702, "beta": 115.45}, "sites": [["Cd", "4e", 0, 0.455, 0.25], ["Zn", "4a", 0, 0, 0], ["F", "4e", 0, 0.0919, 0.25], ["F", "8f", 0.014, 0.302, 0.9686], ["F", "8f", 0.2372, 0.0262, 0.624]]}}, "values": {"formation_energy_eV_per_atom": -2.126, "energy_above_hull_meV_per_atom": 60, "cohesive_energy_eV_per_atom": 3.12, "band_gap_eV": 0.0, "states_at_fermi_level_per_eV_per_atom": 0.28, "unenhanced_sommerfeld_coefficient_mJ_per_K2_per_mol_of_atoms": 0.65, "density_g_per_cm3": 4.73, "volume_Å3_per_atom": 13.69, "magnetic_order": "antiferromagnetic", "kind_of_order_is_decided_in_this_method": true, "net_moment_μB_per_formula_unit": 0.0, "dimensions_of_bonding": 3, "is_polar": false, "nearest_neighbours_Å": {"Zn–F": 1.88, "Cd–F": 2.12}, "neighbours": {"Cd": "7 F at 2.12 to 2.40 Å [distorted CdF₇ pentagonal bipyramid]", "Zn": "6 F (2 at 1.88, 2 at 1.95 and 2 at 1.98 Å) [ZnF₆ octahedron, angles 82 to 98°]", "F1": "2 Zn at 1.98 Å (146° apart) and 1 Cd at 2.31 Å", "F2": "1 Zn at 1.95 Å and 2 Cd at 2.24 and 2.40 Å", "F3": "1 Zn at 1.88 Å and 1 Cd at 2.12 Å (Zn–F–Cd 176°)"}, "shortest_distances_of_other_pairs_Å": {"Cd–Zn": 3.44, "Zn–Zn": 3.78, "Cd–Cd": 3.83}, "lowest_mixture_of_other_formulas": [{"formula": "CdF2", "space_group": "Fm-3m", "share_of_atoms": 0.429, "formation_energy_eV_per_atom": -2.495, "structure_is_from": "the Materials Project"}, {"formula": "ZnF2", "space_group": "P4_2/mnm", "share_of_atoms": 0.429, "formation_energy_eV_per_atom": -2.591, "structure_is_from": "the Materials Project"}, {"formula": "F2", "space_group": "C2/c", "share_of_atoms": 0.143, "formation_energy_eV_per_atom": -0.048, "structure_is_from": "the Materials Project"}], "energy_above_that_mixture_meV_per_atom": 60}, "notes_on_the_results": {"notes": ["Through its 7 F, Cd shares edges with 2 Cd and 2 Zn, and corners with 4 Zn. Through its 6 F, Zn shares edges with 2 Cd, and corners with 4 Cd and 2 Zn (Zn–F–Zn 146°).", "It has no gap, as the valence and conduction bands overlap, by at least 0.27 eV."]}, "run_times": {"relaxation_and_ground_state": ["The learned potential PET-MAD, first guess at the structure, which DFT may not use (14 atoms): 13 s on 4 vCPUs (AMD EPYC).", "r²SCAN single point, 3 runs (14 atoms): from 16 s (100 k-points, light settings) to 21 s (100 k-points, spin-polarised, light settings) on 4 vCPUs (Intel Xeon), summing to 56 s.", "r²SCAN single point, 14 runs (spin-polarised): from 9 s (14 atoms, 100 k-points, light settings) to 91 s (28 atoms, 288 k-points) on 16 vCPUs (Intel Xeon), summing to 6.4 min.", "r²SCAN relaxation, 2 runs (spin-polarised): 38 s (14 atoms, 245 k-points, 6 steps) and 43 s (28 atoms, 120 k-points, 5 steps) on 16 vCPUs (Intel Xeon).", "r²SCAN single point with band energies, 3 runs (28 atoms, 288 k-points, spin-polarised): from 90 s (bands at 52 k-points) to 2.8 min (bands at 322 k-points) on 16 vCPUs (Intel Xeon), summing to 6.2 min.", "Together these used 3.8 vCPU-hours."]}}